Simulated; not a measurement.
{"formula": "CsCd3Br7", "space_group": "C2/m", "property": "spin–orbit splittings at the band edges", "method": {"name": "r²SCAN with spin–orbit coupling", "program": "dft", "known_error": "In our tests on 11 semiconductors with no atom heavier than tellurium, r²SCAN's split-off energies were typically 5% under the measured ones (in Carrier and Wei, arXiv:cond-mat/0403409), while its gaps are usually too narrow, and its spin splittings have had only one test against measurement (Sakano et al., arXiv:1205.3005)."}, "notes": ["The bands, and so the gap, were made self-consistent with spin–orbit coupling, with no atom moved.", "The crystal has an inversion, which with time reversal keeps every level twofold, so no band's spins are split.", "The remaining notes are on the crystal's structure and ground state.", "The gap of a halide in r²SCAN+rVV10 is typically 25 to 35% too narrow, by our tests."], "caution": "The crystal's structure or ground state is in some doubt; see the notes after the results.", "structure": {"cell": {"a": 9.84, "b": 9.865, "c": 6.961, "beta": 82.59}, "sites": [["Cs", "2a", 0, 0, 0], ["Cd", "2b", 0, 0.5, 0], ["Cd", "4h", 0, 0.2898, 0.5], ["Br", "2c", 0, 0, 0.5], ["Br", "4i", 0.3454, 0, 0.6992], ["Br", "8j", 0.157, 0.3035, 0.784]], "relaxed_in": "r²SCAN+rVV10", "starting_structure": "a calculated one from the Alexandria database"}, "values": {"r²SCAN_gap_without_the_coupling_eV": 2.46, "r²SCAN_gap_with_the_coupling_eV": 2.42, "valence_top_at": "Γ", "conduction_bottom_at": "Γ", "valence_spin_splitting_meV": 0, "valence_spin_splitting_coefficient_α_eV_Å": 0, "conduction_spin_splitting_meV": 0, "conduction_spin_splitting_coefficient_α_eV_Å": 0}, "ground_state": {"method": "r²SCAN+rVV10", "program": "dft", "energy_above_hull_meV_per_atom": 72, "magnetic_order": "none"}, "notes_on_the_results": {"notes": ["Without the coupling, neither edge is a threefold level that lies clear of the other bands, so no split-off energy is given.", "The remaining notes are on the crystal's structure and ground state.", "The crystal's strongest bonds, judged by their lengths, formed layers before its relaxation, and now form a three-dimensional network."]}, "run_times": {"this_property": ["r²SCAN single point, 2 runs (11 atoms): 7 s (30 k-points) and 14 s (128 k-points) on 4 vCPUs (AMD EPYC).", "r²SCAN single point with band energies (11 atoms, 30 k-points, bands at 75 k-points): 7 s on 16 vCPUs (AMD EPYC).", "r²SCAN single point with band energies, 2 runs (11 atoms, 30 k-points, bands at 15 k-points): 8 to 10 s each on 4 vCPUs (AMD EPYC).", "r²SCAN+SOC single point with band energies (11 atoms, 30 k-points, with a search for the band edges over many further k-points): 9 s on 16 vCPUs (AMD EPYC).", "Together these used 6.9 vCPU-minutes."]}}